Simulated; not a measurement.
{"formula": "CeO2", "space_group": "Fm-3m", "property": "a dopant's or impurity's charge states, levels and formation energy", "of": {"defect": "interstitial Zn"}, "series": ["Guests between the atoms in CeO2 (Fm-3m)", "Zn between the atoms in different crystals"], "results": {"r²SCAN": {"method": {"name": "r²SCAN supercell at one k-point, searched from several starting structures in PBEsol, corrected for its size, and set against HSE06's band edges, with the energies of the states that are stable or nearly so from a larger supercell of 117 atoms", "program": "VASP 6.6.1 for the supercells and the alignment of the band edges, and our DFT code for the host's permittivities, gap in HSE06 and competing phases, with our own scripts for the search, the relaxations and the size correction", "known_error": "As it's run here, against 10 measured levels of interstitials (all in Si or Ge), this method was 0.08 eV off on average, or 7% of the gap (18% at worst), where guessing mid-gap is 27% off. Any that it didn't find in the gap (2) count as at its edge. That passed our mark. The tests of the method as it's run here weren't blind: the calculation, and our rules for which values count, were refined after results on those cases had been seen, though nothing was fitted to them. Formation energies were checked only for 8 interstitial 3d metals in Si, and were 0.43 eV (16%) from measured ones on average, and mostly too low.", "formation_energies": "They are VASP's, all lowered by 0.08 eV, which is our DFT code's difference from it on single points at a charge of +2, each with its own elements. That is because VASP's PAW files here are lighter."}, "values": {"host_band_gap_in_HSE06_eV": 3.63, "stable_charges": [2, 1, 0], "further_charges_may_be_stable": true, "transition_levels": [{"charges": "+2/+1", "rests_on": "the carrier's orbital in the distorted cell without it, which avoids self-interaction", "above_valence_band_eV": 3.21, "below_conduction_band_eV": 0.42, "kind": "electron localised at the defect"}, {"charges": "+1/0", "above_valence_band_eV": null, "below_conduction_band_eV": null}], "formation_energy_with_fermi_level_at_valence_band_top_eV": {"+2": -3.09, "+1": 0.12, "0": null}, "formation_energy_with_fermi_level_in_mid_gap_eV": 0.54, "growth_for_these_energies": {"favours_the_defect": "most", "chemical_potentials_from_elements_at_0_K_eV": {"Zn": 0.0}, "in_equilibrium_with": ["elemental Zn"]}, "unpaired_electrons": {"+2": 0, "+1": 1}, "capture_of_a_carrier": {"charge_before": 1, "captures": "hole", "zero_phonon_line_eV": 3.21, "relaxation_energy_eV": 0.44, "mean_phonon_energy_meV": 64, "huang_rhys_factor": 6.9, "classical_barrier_to_nonradiative_capture_eV": 4.36, "emission_peak_if_radiative_eV": 2.77, "emission_width_at_300_K_eV": 0.43}}, "bader_charges": {"method": "Bader's partition of r²SCAN's density in our DFT code, on VASP's structures and spins, in units of e. They are usually much smaller than formal charges.", "by_the_cell's_charge": {"+2": {"guest": 1.24, "nearest_neighbours": [{"element": "O", "count": 8, "mean_charge": -1.2, "in_the_perfect_crystal": -1.2}]}}}, "second_code": {"method": "Our DFT code repeated the stable states in r²SCAN as single points on VASP's structures and spins, with its own PAW files and its own energies of the elements. It then searched each for a lower electronic state, with the spin free and the atoms held. The structures, the band edges, any change in a larger supercell and any hydrogen-like estimate are taken from the first calculation, so those aren't checked. For a localised carrier only the closed shell at its structure was repeated, since its energy is taken from that.", "levels_above_valence_band": {"(+2/+1)": {"VASP_eV": 3.21, "dft_eV": 3.23, "difference_as_percent_of_the_gap": 0.5}}, "formation_energy_from_the_elements_in_mid_gap": {"VASP_eV": 0.62, "dft_eV": 0.54, "difference_as_percent": -13.5}, "search_by_charge": {"+2": "It found no state more than 0.05 eV lower."}}}, "HSE06": {"method": {"name": "HSE06 supercell at one k-point, with the atoms relaxed from where r²SCAN left them after a search in PBEsol, and corrected for its size, with r²SCAN's changes of energy in a larger supercell of 117 atoms", "program": "Our DFT code, after the semilocal runs in VASP 6.6.1, with our own scripts for the search, the relaxations and the size correction", "known_error": "As it's run here, against 9 measured levels of interstitials (all in Si or Ge), this method was 0.13 eV off on average, or 12% of the gap (28% at worst), where guessing mid-gap is 26% off. Any that it didn't find in the gap (2) count as at its edge. That missed our pass mark, since it lacked over a fifth of the levels. It gave no value for 1 more. The tests of the method as it's run here weren't blind: the calculation, and our rules for which values count, were refined after results on those cases had been seen, though nothing was fitted to them."}, "values": {"host_band_gap_eV": 3.63, "stable_charges": [2, 1, 0], "further_charges_may_be_stable": true, "transition_levels": [{"charges": "+2/+1", "above_valence_band_eV": 3.07, "below_conduction_band_eV": 0.55}, {"charges": "+1/0", "above_valence_band_eV": null, "below_conduction_band_eV": null}], "capture_of_a_carrier": {"charge_before": 1, "captures": "hole", "zero_phonon_line_eV": 3.07, "relaxation_energy_eV": 0.81, "mean_phonon_energy_meV": 65, "huang_rhys_factor": 12.5, "classical_barrier_to_nonradiative_capture_eV": 1.58, "emission_peak_if_radiative_eV": 2.26, "emission_width_at_300_K_eV": 0.59}}}, "DD-RSH-CAM": {"method": {"name": "DD-RSH-CAM supercell at one k-point, with the atoms relaxed from where r²SCAN left them after a search in PBEsol, and corrected for its size, with r²SCAN's changes of energy in a larger supercell of 117 atoms", "program": "Our DFT code, after the semilocal runs in VASP 6.6.1, with our own scripts for the search, the relaxations and the size correction", "known_error": "As it's run here, against 9 measured levels of interstitials (all in Si or Ge), this method was 0.23 eV off on average, or 20% of the gap (54% at worst), and mostly too high, where guessing mid-gap is 26% off. Any that it didn't find in the gap (2) count as at its edge. That missed our pass mark, since it lacked over a fifth of the levels. It gave no value for 1 more. The tests of the method as it's run here weren't blind: the calculation, and our rules for which values count, were refined after results on those cases had been seen, though nothing was fitted to them."}, "values": {"host_band_gap_eV": 5.13, "stable_charges": [2, 1, 0], "further_charges_may_be_stable": true, "transition_levels": [{"charges": "+2/+1", "above_valence_band_eV": 3.51, "below_conduction_band_eV": 1.62}, {"charges": "+1/0", "above_valence_band_eV": null, "below_conduction_band_eV": null}], "capture_of_a_carrier": {"charge_before": 1, "captures": "hole", "zero_phonon_line_eV": 3.51, "relaxation_energy_eV": 1.05, "mean_phonon_energy_meV": 66, "huang_rhys_factor": 15.8, "classical_barrier_to_nonradiative_capture_eV": 1.45, "emission_peak_if_radiative_eV": 2.47, "emission_width_at_300_K_eV": 0.67}}}}, "agreement": "The functionals r²SCAN, HSE06 and DD-RSH-CAM agree that this defect can turn positive (a donor level), and that it is stable at a charge of +2, +1 and 0. A level counts here however deep it is, and needn't dope the crystal. Further charges may be stable in each. The one level that can be compared is (+2/+1): r²SCAN, HSE06 and DD-RSH-CAM put it 88%, 85% and 68% of the way up their gaps, and differ by 20% of the gap. Levels that aren't settled in r²SCAN, HSE06 and DD-RSH-CAM are left out of this comparison, and may differ more. These results aren't independent: the hybrids start from r²SCAN's structures and spins, or from each other's, and try no other charge, and r²SCAN takes HSE06's band edges.", "formation_energy_from_the_elements_in_mid_gap": {"about": "The guest comes from its element at 0 K, and any atom that it replaces returns to its own, so no compound limits their chemical potentials. The Fermi level is in the middle of HSE06's gap, and each method has its own lowest charge there. The elements have r²SCAN's structures and magnetic orders in each method, but for weak moments and moves worth under 0.05 eV, and any change that r²SCAN found in a larger supercell is added in each. Unless it's noted otherwise, the r²SCAN and rev-vdW-DF2 values are VASP's, shifted by our DFT code's difference from it on single points in r²SCAN. The HSE06 value comes from the same code and supercells as its levels, with no dispersion forces. The rev-vdW-DF2 value comes from single points in VASP on r²SCAN's structures and spins, at each charge within 0.5 eV of the lowest in r²SCAN. HSE06's and rev-vdW-DF2's formation energies haven't been checked against measurements.", "r²SCAN": {"program": "VASP, shifted towards our DFT code", "charge": 2, "energy_eV": 0.54}, "HSE06": {"program": "our DFT code", "charge": 2, "energy_eV": 0.12, "by_charge_with_fermi_level_at_valence_band_top_eV": {"+2": -3.51, "+1": -0.44}}, "rev-vdW-DF2": {"program": "VASP, shifted towards our DFT code", "charge": 2, "energy_eV": 0.87}, "agreement": {"on_the_sign": "they agree", "spread_eV": 0.75, "spread_as_percent_of_the_mean_size": 147}}, "explaining_quantities": {"about": "These are for the first supercell, and the charges that came out stable, except those whose energy is only an estimate. Each functional relaxes from the last one's structure, and stops once it's predicted to gain under 8 meV more (16 in r²SCAN, after its first step), so distances may be a few hundredths of an Å off its own minimum, or still the last one's. One k-point can split bonds that should be equal, by as much as 6% for a soft centre in a narrow gap, and so a splitting of that size doesn't show a real distortion. A guest's move off its site may be false too. Orbitals are Kohn–Sham ones at the supercell's one k-point, which misses the band edges, and count from that functional's own valence-band top with no correction for the cell's charge, so they aren't transition levels. The nearest atoms needn't all be bonded.", "host_band_edges_on_r²SCAN's_structure_with_the_mean_potentials_aligned": {"r²SCAN": {"valence_band_top_eV": 0.0, "conduction_band_bottom_eV": 2.16}, "HSE06": {"valence_band_top_eV": -0.56, "conduction_band_bottom_eV": 3.07}}, "host_static_permittivity_in_r²SCAN_principal_values": [28.2, 28.2, 28.2], "r²SCAN": {"moments_and_shares": "within VASP's atomic spheres", "by_charge": {"+2": {"no_atom_moved_in_this_functional": true, "nearest_atoms_Å": {"O": [2.11, 2.11, 2.11, 2.15, 2.41, 2.43, 2.44, 2.45]}, "largest_move_of_a_host_atom_Å": 0.25, "the_cell's_moment_μB": 0, "highest_filled_orbital": {"eV": -0.19, "percent_on_the_guest": 0}, "lowest_empty_orbital": {"eV": 2.17, "percent_on_the_guest": 0}}, "+1": {"nearest_atoms_Å": {"O": [2.12, 2.13, 2.13, 2.13, 2.42, 2.43, 2.45, 2.45]}, "largest_move_of_a_host_atom_Å": 0.24, "percent_of_the_trapped_carrier_on_the_guest": 0}}}, "HSE06": {"moments_and_shares": "Hirshfeld's and Voronoi's, in our DFT code", "by_charge": {"+2": {"nearest_atoms_Å": {"O": [2.04, 2.04, 2.04, 2.04, 2.51, 2.51, 2.51, 2.51]}, "largest_move_of_a_host_atom_Å": 0.32, "the_cell's_moment_μB": 0, "highest_filled_orbital": {"eV": -0.16, "percent_on_the_guest": 0}, "lowest_empty_orbital": {"eV": 3.72, "percent_on_the_guest": 0}}, "+1": {"nearest_atoms_Å": {"O": [2.04, 2.04, 2.04, 2.04, 2.51, 2.52, 2.54, 2.54]}, "largest_move_of_a_host_atom_Å": 0.33, "the_cell's_moment_μB": 1, "moment_on_the_guest_μB": 0.0, "highest_filled_orbital": {"eV": 2.96, "percent_on_the_guest": 0}, "lowest_empty_orbital": {"eV": 3.71, "percent_on_the_guest": 0}}}}, "DD-RSH-CAM": {"moments_and_shares": "Hirshfeld's and Voronoi's, in our DFT code", "by_charge": {"+2": {"nearest_atoms_Å": {"O": [2.02, 2.02, 2.02, 2.02]}, "largest_move_of_a_host_atom_Å": 0.34, "the_cell's_moment_μB": 0, "highest_filled_orbital": {"eV": -0.17, "percent_on_the_guest": 0}, "lowest_empty_orbital": {"eV": 5.2, "percent_on_the_guest": 0}}, "+1": {"nearest_atoms_Å": {"O": [2.02, 2.02, 2.03, 2.03]}, "largest_move_of_a_host_atom_Å": 0.35, "the_cell's_moment_μB": 1, "moment_on_the_guest_μB": 0.0, "highest_filled_orbital": {"eV": 2.07, "percent_on_the_guest": 0}, "lowest_empty_orbital": {"eV": 5.2, "percent_on_the_guest": 0}}}}}, "structure": {"host": {"relaxed_in": "r²SCAN", "relaxed_by": "our DFT code", "cell": {"a": 5.438}, "sites": [["Ce", "4a", 0, 0, 0], ["O", "8c", 0.25, 0.25, 0.25]], "starting_structure": "a measured one from the Crystallography Open Database"}, "defect_in_r²SCAN": {"supercell_vectors_Å": [[-2.719, 5.438, 8.156], [8.156, 5.438, 2.719], [-8.156, 5.438, -2.719]], "the_16_nearest_atoms_from_the_guest_by_charge_Å": {"+2": [["O", -1.25, 1.2, 1.2], ["O", 1.21, 1.21, -1.23], ["O", 1.21, -1.23, 1.22], ["O", -1.23, -1.24, -1.25], ["O", 1.37, 1.4, 1.39], ["O", 1.4, -1.42, -1.4], ["O", -1.42, -1.43, 1.38], ["O", -1.42, 1.39, -1.42], ["Ce", 2.85, -0.02, 0.0], ["Ce", -0.02, -0.01, 2.85], ["Ce", -0.02, 2.86, -0.01], ["Ce", -0.01, -0.01, -2.87], ["Ce", -2.87, -0.02, -0.03], ["Ce", -0.02, -2.87, -0.01], ["O", 1.36, 4.02, -1.38], ["O", -1.39, 4.02, 1.36]], "+1": [["O", -1.26, 1.21, 1.21], ["O", 1.19, 1.24, -1.26], ["O", 1.18, -1.25, 1.26], ["O", -1.25, -1.21, -1.23], ["O", 1.34, 1.42, 1.42], ["O", 1.36, -1.43, -1.42], ["O", -1.44, -1.41, 1.38], ["O", -1.43, 1.41, -1.41], ["Ce", -0.02, 0.0, 2.85], ["Ce", -0.01, 2.86, -0.01], ["Ce", -0.01, -2.86, -0.01], ["Ce", 2.86, -0.01, 0.0], ["Ce", -0.01, 0.0, -2.86], ["Ce", -2.88, -0.01, -0.02], ["O", -1.39, 4.02, 1.35], ["O", 1.35, -4.04, 1.36]]}}}, "notes": {"on all the methods": ["Charges from +2 to 0 were calculated, in a supercell of 60 atoms whose images lie 10.2 Å apart. There, at one mean-value k-point, away from Γ, VASP relaxed eight defect structures with PBEsol, and then, with r²SCAN, the best at each charge that the defect held. A relaxation stops, often at its first step in the second functional, once it is predicted to gain under 4 meV more in the first or 8 meV in the second (16 after its first step), and that gain is counted. One that runs out of steps may have up to 50 meV left. The size correction (after Kumagai and Oba) uses a static permittivity of 28. Of the structures in PBEsol, 4 began from random places, at a charge of +2. Where PBEsol left other forms near the best there, the lowest few were relaxed in r²SCAN too. That stage, with its finds carried to nearby charges, lowered the first supercell's own state by 0.06 eV at +2.", "Much of the conduction-band bottom lies on Ce, whose 4f levels r²SCAN misplaces, so the defect's levels are less sure than usual.", "Only its likeliest places and some random ones were calculated, so a lower one may have been missed.", "A guest that takes a host atom's site, and leaves that atom between the others, can count as this defect too, but the search often misses such forms. The values aren't compared with those of the two as separate defects, which may cost less.", "Only the nearest neighbours are listed, so longer bonds may be left out.", "Every value leaves out spin–orbit coupling, which in r²SCAN narrows the host's gap by 0.07 eV (3%).", "The host was relaxed with its symmetry kept. On a coarser k-mesh that both codes took, VASP's gap with the supercell's PAW files differs from our DFT code's in HSE06 by −0.149 eV (−4.1%), and in DD-RSH-CAM by −0.248 eV (−4.8%). The conduction-band bottom is set by our DFT code's gap, so depths below it from VASP's cells would change by as much against VASP's own.", "DD-RSH-CAM's share of exact exchange comes from the electronic permittivity in r²SCAN, and wasn't made self-consistent. Fitted to the screening in the random-phase approximation on r²SCAN's bands, its inverse range is 1.46 Å⁻¹.", "The search can still miss a lower structure. In 91 settled defects of a random sample, twelve further random starting structures at each charge that they held lowered the least energy at some Fermi level by over 0.1 eV in 11, in r²SCAN's first supercell. The median of those falls was 0.4 eV (17% of the gap), and the largest 1.9 eV. Counting unstable charges too, 27 of 424 states fell by over 0.1 eV. This record's values include no such further random structures.", "At a charge of +2, the stage with random starts replaced the search's earlier state, for a gain of under 0.5 eV. That earlier state didn't go on to any larger supercell or hybrid, where it could be the lower. ", "To scale any error here, 0.1 eV is 2.8% of this crystal's gap in HSE06. The tests and other runs of ours that the methods' notes cite mostly used earlier builds of the programs."], "on r²SCAN": ["Aligned by the mean electrostatic potential, HSE06's valence-band top lies 0.56 eV below r²SCAN's, and its conduction-band bottom 0.91 eV above r²SCAN's, whose gap is 2.16 eV with the supercell's settings. Unless it is said below, a deep level stays put while those edges move, so its depth changes by that edge's shift.", "With r²SCAN, VASP also relaxed the states that are stable or nearly so in a larger supercell, of 117 atoms whose images lie 12.8 Å apart, and corrected them likewise. That changed their energies by +0.01 eV at +2 and −0.04 eV at +1 with the electron trapped. The results include those changes, while the structures and the relaxation that follows a capture are the first cell's. Any other charge takes the change of the nearest one that was repeated without a trapped carrier. Counting from the valence-band top, the first cell alone gave (+2/+1) at 3.26 eV; (+1/0) not settled.", "At the level (+2/+1) the electron is localised on a single Ce (one with 8 O neighbours). Its energy is taken from the orbital that it fills, in the distorted cell with that orbital empty, since r²SCAN would spread it out, and moves with the conduction-band bottom from r²SCAN to HSE06. The level (+1/0) isn't given: a further electron may well be held like the one before it, but this method can't show how deeply. It isn't known whether the defect can turn negative.", "At a charge of +2, it has 8 O at 2.11 to 2.45 Å. At a charge of +1 the defect has the localised electron. 80% of its orbital is on one Ce. The Ce's 8 bonds to O, of 2.28 to 2.48 Å, lengthen by 0.05 Å.", "At a charge of +1 the defect can capture a hole from the valence-band top, which frees 3.21 eV. The atoms then move, by 0.8 amu^½ Å in mass-weighted distance, and give 0.44 eV to phonons, so the emission peaks at 2.77 eV. Of that relaxation, 0.24 eV is the correction for the cell's size, mostly for the ions' polarisation beyond it. The motion and its forces are only those within the cell. By the forces that set off that motion, the phonons' mean energy is 64 meV, and so the Huang–Rhys factor is 6.9. That makes the band 0.39 eV wide at half its height in the cold, and 0.43 eV at 300 K. The two states' parabolas cross 4.4 eV up, which is the classical barrier to capture without light. Any error in HSE06's gap passes into these energies. Stiff modes rule the phonons' mean energy, so the Huang–Rhys factor is a lower bound. In our tests of an earlier version of this method in GaN, emission peaks were 0.15 to 0.9 eV too low, or 4 to 26% of its gap.", "By this method an electron also traps itself in the perfect crystal, by 0.25 eV, so no more than the rest of its depth binds it to the defect.", "These numbers aren't settled, and are only for information. With the Fermi level at the valence-band top, the formation energy came out at 3.69 eV or less at a charge of 0. A bound isn't a run's energy, but that of the next charge with a weakly bound carrier added.", "With the Fermi level less than 1.55 eV above the valence-band top its energy is below zero, so it would form until it had pushed the Fermi level back.", "HSE06 often makes so wide a gap too narrow, by a few tenths of an eV or, in the widest, by over 2 eV, so levels may lie further from one edge or both than is given, and one just inside the true gap may be missed. The edges' error also passes into the formation energies of charged states, and of those with a shallow or localised carrier.", "The chemical potentials rest on energies at 0 K in r²SCAN, by our DFT code, of the elements, the host and any competing phases, each relaxed within its symmetry and searched for lower magnetic states in small cells. Those phases were picked from lists of known and predicted crystals by earlier calculations and learned potentials' estimates, so one may have been missed. Unmeasured cells that seem to be only the host with a little of the guest weren't counted."], "on HSE06": ["Our DFT code then relaxed the perfect cell and two of the defect's structures in HSE06, on the same lattice. The perfect cell's atoms hardly moved. The valence-band top is the perfect cell's highest level, moved by HSE06's step from its k-point to the true top, and the gap of 3.6 eV is HSE06's by our DFT code.", "At each structure's end our DFT code searched for a lower electronic state, with the net spin free. The atoms were held in that search, so it can miss a state that is lower only once they have moved. For the states that count it found none more than 0.03 eV lower.", "With r²SCAN, VASP also relaxed the states that are stable or nearly so in a larger supercell, of 117 atoms whose images lie 12.8 Å apart, and corrected them likewise. That changed their energies by +0.01 eV at +2 and −0.04 eV at +1. HSE06 wasn't run in that cell, and its energies at those charges are given the same changes. Any other charge takes the change of the nearest one that was repeated without a trapped carrier. Where its own electron is spread and not trapped, that state takes the change of the one without it.", "As the Fermi level rises through the gap, the defect's charge goes from +2 to +1, then 0. (+2/+1) lies 3.07 eV above the valence-band top and 0.55 eV below the conduction-band bottom. (+1/0) isn't settled: at a charge of 0, a further electron may well be held like the one before it, but this method can't show by how much. It isn't known whether the defect can turn negative.", "Counting from the valence-band top, the study from r²SCAN's energies, in the same gap, has (+2/+1) at 3.21 eV; (+1/0) not settled. That study's energy at a charge of +1 isn't plain r²SCAN's, whose self-interaction tends to spread a carrier. The trapped electron's energy is taken from its orbital, as calculated in the same structure without that carrier.", "At a charge of +2, it has 4 O at 2.04 Å. At a charge of +1, with one unpaired electron and 89% of the atoms' spin on one Ce, it has 4 O at 2.04 Å.", "The defect's own relaxation in HSE06 gained 0.10 eV at +2 and 0.16 eV at +1. With self-interaction taken out, the study in r²SCAN traps an electron 0.42 eV from the conduction-band bottom, at a charge of +1. Methods can differ by half an eV or more on such a carrier, even on one structure.", "At a charge of +1 the defect can capture a hole from the valence-band top, which frees 3.07 eV. The atoms then move, by 1.2 amu^½ Å in mass-weighted distance, and give 0.81 eV to phonons, so the emission peaks at 2.26 eV. Of that relaxation, 0.30 eV is the correction for the cell's size, mostly for the ions' polarisation beyond it. The motion and its forces are only those within the cell. By the forces that set off that motion, the phonons' mean energy is 65 meV, and so the Huang–Rhys factor is 12. That makes the band 0.54 eV wide at half its height in the cold, and 0.59 eV at 300 K. The two states' parabolas cross 1.6 eV up, which is the classical barrier to capture without light. Any error in HSE06's gap passes into these energies. Stiff modes rule the phonons' mean energy, so the Huang–Rhys factor is a lower bound. This hybrid's light, as it's calculated here, wasn't checked against measurement.", "HSE06 often makes so wide a gap too narrow, by a few tenths of an eV or, in the widest, by over 2 eV, so levels may lie further from one edge or both than is given, and one just inside the true gap may be missed."], "on DD-RSH-CAM": ["Our DFT code then relaxed the perfect cell and two of the defect's structures in DD-RSH-CAM, on the same lattice. The perfect cell's atoms hardly moved. The valence-band top is the perfect cell's highest level, moved by DD-RSH-CAM's step from its k-point to the true top, and the gap of 5.1 eV is DD-RSH-CAM's by our DFT code. DD-RSH-CAM's share of exact exchange falls from 100% at short range to 15% at long range, which is the inverse of the crystal's electronic permittivity, and is half way between at 0.3 Å. Where a band edge is made of f levels, DD-RSH-CAM's gap can be far too wide. In our tests of CeO₂ and ThO₂, whose f shells are empty, it is 5.0 and 7.3 eV, where HSE06 gives 3.6 and 6.1.", "At each structure's end our DFT code searched for a lower electronic state, with the net spin free. The atoms were held in that search, so it can miss a state that is lower only once they have moved. For the states that count it found none more than 0.03 eV lower.", "With r²SCAN, VASP also relaxed the states that are stable or nearly so in a larger supercell, of 117 atoms whose images lie 12.8 Å apart, and corrected them likewise. That changed their energies by +0.01 eV at +2 and −0.04 eV at +1. DD-RSH-CAM wasn't run in that cell, and its energies at those charges are given the same changes. Any other charge takes the change of the nearest one that was repeated without a trapped carrier. Where its own electron is spread and not trapped, that state takes the change of the one without it.", "As the Fermi level rises through the gap, the defect's charge goes from +2 to +1, then 0. (+2/+1) lies 3.51 eV above the valence-band top and 1.62 eV below the conduction-band bottom. (+1/0) isn't settled: at a charge of 0, a further electron may well be held like the one before it, but this method can't show by how much. It isn't known whether the defect can turn negative.", "Counting from the valence-band top, the study from r²SCAN's energies, in HSE06's gap of 3.6 eV, has (+2/+1) at 3.21 eV; (+1/0) not settled. That puts (+2/+1) 0.42 eV below HSE06's conduction-band bottom. That study's energy at a charge of +1 isn't plain r²SCAN's, whose self-interaction tends to spread a carrier. The trapped electron's energy is taken from its orbital, as calculated in the same structure without that carrier.", "At a charge of +2, it has 4 O at 2.02 Å. At a charge of +1, with one unpaired electron and 97% of the atoms' spin on one Ce, it has 4 O at 2.02 Å.", "The defect's own relaxation in DD-RSH-CAM gained 0.23 eV at +2 and 0.38 eV at +1. With self-interaction taken out, the study in r²SCAN traps an electron 0.42 eV from the conduction-band bottom, at a charge of +1. Methods can differ by half an eV or more on such a carrier, even on one structure.", "At a charge of +1 the defect can capture a hole from the valence-band top, which frees 3.51 eV. The atoms then move, by 1.4 amu^½ Å in mass-weighted distance, and give 1.05 eV to phonons, so the emission peaks at 2.47 eV. Of that relaxation, 0.31 eV is the correction for the cell's size, mostly for the ions' polarisation beyond it. The motion and its forces are only those within the cell. By the forces that set off that motion, the phonons' mean energy is 66 meV, and so the Huang–Rhys factor is 16. That makes the band 0.62 eV wide at half its height in the cold, and 0.67 eV at 300 K. The two states' parabolas cross 1.5 eV up, which is the classical barrier to capture without light. Any error in DD-RSH-CAM's gap passes into these energies. Stiff modes rule the phonons' mean energy, so the Huang–Rhys factor is a lower bound. This hybrid's light, as it's calculated here, wasn't checked against measurement."]}, "run_times": ["HSE06 single point, with a search for lower states, in our DFT code, 2 runs (60 to 61 atoms): 208 to 368 s each on 8 vCPUs (AMD EPYC).", "HSE06 relaxation, with a search for lower states, in our DFT code, 3 runs (60 to 61 atoms): 157 to 3,467 s each on 8 vCPUs (AMD EPYC).", "HSE06 band edges of the host in our DFT code (3 atoms): 9 s on 16 vCPUs (AMD EPYC).", "DD-RSH-CAM single point, with a search for lower states, in our DFT code, 2 runs (60 to 61 atoms): 705 to 804 s each on 8 vCPUs (AMD EPYC, Intel Xeon).", "DD-RSH-CAM relaxation, with a search for lower states, in our DFT code, 4 runs (60 to 61 atoms): 226 to 6,815 s each on 8 vCPUs (AMD EPYC, Intel Xeon).", "DD-RSH-CAM band edges of the host in our DFT code (3 atoms): 10 s on 16 vCPUs (AMD EPYC).", "HSE06 single point of a reference in our DFT code (2 atoms): 28 s on 8 vCPUs (AMD EPYC).", "r²SCAN single point, with a search for lower states, in our DFT code, 3 runs (60 to 61 atoms): 41 to 43 s each on 8 vCPUs (AMD EPYC).", "r²SCAN single point of a reference in our DFT code (2 atoms): 6 s on 8 vCPUs (AMD EPYC)."]}